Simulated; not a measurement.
{"formula": "TaN", "space_group": "P-62m", "property": "lattice thermal conductivity", "of": {"temperature_K": 600}, "method": {"name": "the phonons' Boltzmann equation with three-phonon, four-phonon and isotope scattering but none by electrons, and wave-like tunnelling between branches, on forces from r²SCAN", "program": "The DFT code, phono3py 4.13 and FourPhonon 1.3, with our own scripts for the force constants", "known_error": "In our test on six metals, against the lattice's part in published calculations that have the electrons' scattering, three came within 15% and three were about 2 to 4 times too high, and four carbides and nitrides that we checked for their high values were 4 to 9 times too high."}, "notes": ["The conductivity is a mean over directions, for the perfect lattice as it is at 0 K, whether or not that survives to this temperature.", "The force constants were fitted to the forces in 124 randomly displaced supercells, without the long-range forces of Born charges, which need a gap.", "In r²SCAN the crystal has no gap, or one of under 0.1 eV. Heat that electrons carry, which is most of a good metal's, is left out, and so is their scattering of phonons. In our test, InAs, InSb and black phosphorus, whose calculated gaps are under 0.1 eV, came within 13% of their measured conductivities. Cu, TiC and θ-TaN came within 15% of the lattice's part in published calculations that have that scattering, but W was 4 times as high. Al was about 2 to 3.5 times as high as published even without it.", "The strongest bonds set the cubic forces' share, which says little of a loosely held atom.", "The carriers' medians are weighted by the heat that each mode carries, and that of the free path needn't be the product of the other two. These medians follow whichever modes still carry the heat, so more scattering can raise them.", "The carriers' speed along a direction is only its part that way, and the figures that name no direction are of the mean.", "Branches are counted from the lowest at each wavevector.", "The phonons' mesh has 2,057 wavevectors, and a listed mode's share of the heat is that of all its equivalent wavevectors together. The modes nearest Γ also stand for the longer waves that the mesh misses, so their shares, and those of the lowest frequencies, depend on the mesh. The four-phonon rates are sampled at random, so the lifetime and share of a mode that is scattered mostly that way can be far off.", "The grains' walls are taken to scatter every phonon.", "The heat capacity and the diffusivity too are the vibrations' alone.", "The supercells' electrons are smeared by 0.2 eV, which weakens any anomaly that comes from the Fermi surface.", "Wavevectors q are in the reciprocal axes of the conventional cell.", "The values leave out spin–orbit coupling."], "structure": {"cell": {"a": 5.2, "c": 2.91}, "sites": [["Ta", "1a", 0, 0, 0], ["Ta", "2d", "1/3", "2/3", 0.5], ["N", "3f", 0.3925, 0, 0]], "relaxed_in": "r²SCAN", "starting_structure": "a measured one from the Crystallography Open Database"}, "values": {"conductivity_W_per_m_K": 74, "conductivity_by_axis_W_per_m_K": {"a": 55, "b": 55, "c": 110}, "isotopically_pure_conductivity_W_per_m_K": 74, "conductivity_in_100_nm_grains_W_per_m_K": 34, "lattice_thermal_diffusivity_mm2_per_s": 22, "isochoric_heat_capacity_MJ_per_m3_K": 3.31, "heat_carriers": {"median_free_path_nm": 130, "median_speed_km_per_s": 2.0, "median_lifetime_ps": 55, "percent_of_heat_capacity_that_carries_half_the_heat": 8.0}, "heat_carriers_along_the_best_direction": {"median_speed_km_per_s": 1.5, "median_lifetime_ps": 55, "percent_of_heat_capacity_that_carries_half_the_heat": 5.9}, "heat_carriers_along_the_worst_direction": {"median_speed_km_per_s": 1.6, "median_lifetime_ps": 55, "percent_of_heat_capacity_that_carries_half_the_heat": 2.6}, "frequency_below_which_heat_is_carried_cm-1": {"50%": 152, "90%": 201}, "percent_of_heat_by_frequency_cm-1": {"0 to 25": 1, "25 to 50": 6, "50 to 75": 6, "75 to 100": 7, "100 to 125": 8, "125 to 150": 21, "150 to 175": 26, "175 to 200": 14, "200 to 225": 6, "over 225": 5}, "percent_of_heat_by_branch": {"1": 11, "2": 17, "3": 20, "4": 11, "5": 11, "6": 10, "7 to 18": 20}, "modes_that_carry_the_most_heat": [{"branch": 3, "at": "q = (1/11, 0, 0)", "equivalent_wavevectors": 6, "frequency_cm-1": 42, "speed_km_per_s": 6.1, "lifetime_ps": 130, "percent_of_heat": 2.0}, {"branch": 2, "at": "q = (1/11, 0, 1/17)", "equivalent_wavevectors": 12, "frequency_cm-1": 37, "speed_km_per_s": 3.9, "lifetime_ps": 89, "percent_of_heat": 1.0}, {"branch": 3, "at": "q = (1/11, 0, 1/17)", "equivalent_wavevectors": 12, "frequency_cm-1": 62, "speed_km_per_s": 6.3, "lifetime_ps": 30, "percent_of_heat": 1.0}, {"branch": 1, "at": "q = (1/11, 0, 0)", "equivalent_wavevectors": 6, "frequency_cm-1": 23, "speed_km_per_s": 3.4, "lifetime_ps": 170, "percent_of_heat": 0.8}, {"branch": 3, "at": "q = (0, 0, 1/17)", "equivalent_wavevectors": 2, "frequency_cm-1": 48, "speed_km_per_s": 6.9, "lifetime_ps": 100, "percent_of_heat": 0.8}, {"branch": 6, "at": "q = (2/11, 1/11, 3/17)", "equivalent_wavevectors": 24, "frequency_cm-1": 178, "speed_km_per_s": 3.0, "lifetime_ps": 73, "percent_of_heat": 0.8}, {"branch": 2, "at": "q = (2/11, 1/11, 2/17)", "equivalent_wavevectors": 24, "frequency_cm-1": 85, "speed_km_per_s": 3.5, "lifetime_ps": 48, "percent_of_heat": 0.7}, {"branch": 3, "at": "q = (1/11, 1/11, 0)", "equivalent_wavevectors": 6, "frequency_cm-1": 71, "speed_km_per_s": 5.8, "lifetime_ps": 55, "percent_of_heat": 0.6}], "heat_capacity_weighted_anharmonic_linewidth_percent_of_frequency": 0.37, "cubic_forces_at_classical_thermal_displacements_percent_of_harmonic": 15, "four_phonon_percent_of_heat_carrying_phonons_scattering": 26, "tunnelling_percent_of_conductivity": 0}, "ground_state": {"method": "r²SCAN", "program": "dft", "energy_above_hull_meV_per_atom": 0, "magnetic_order": "none"}, "notes_on_the_results": {"notes": ["The conductivity would be 69% higher without four-phonon scattering, and 16% lower in the relaxation-time approximation. The rise without four-phonon scattering is more than those collisions' share suggests, partly since it rests on modes with little other scattering, which are sampled coarsely.", "Our own correction for the longest sound waves, which phono3py's mesh samples poorly, gives 3% of the conductivity.", "A separate calculation of its harmonic spectrum, by frozen waves, found no imaginary mode at its own wavevectors."]}, "run_times": {"this_property": ["Drawing of randomly displaced supercells: 1 s on 4 vCPUs (Intel Xeon).", "r²SCAN single point, 100 runs: from 8 s (18 atoms, 90 k-points) to 37 s (30 atoms, 150 k-points) on 16 vCPUs, summing to 27 min.", "r²SCAN single point, 28 runs (18 atoms): from 18 s (4×4×4 k-mesh) to 38 s (80 k-points) on 4 vCPUs, summing to 13 min.", "phono3py and FourPhonon, phonon Boltzmann transport with three-phonon scattering and randomly sampled four-phonon processes, after a fit of force constants to given forces (6 atoms, 2,057 three-phonon q-points): 3.0 min on 16 vCPUs (AMD EPYC).", "Together these used 8.9 vCPU-hours."]}}